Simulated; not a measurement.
{"material": "amorphous SiO₂/largely crystalline HfO₂ with an oxide layer of 75% Sn and 25% Li", "family": "dipole layers between amorphous silica and largely crystalline hafnia", "design": {"dopant": "Sn", "codopant": "Li", "share": 25}, "added_cations_1e14_per_cm2": {"Li": 1.81, "Sn": 5.44}, "method": "Learned potentials made this structure. NEP89 quenched the two films, and PET-MAD relaxed them, and then, with every mass set to 25 u, melted the middle of the stack at 5000 K, held it at 3200 K for 4.5 ps, cooled it to 1400 K in 9 ps and then to 100 K, and relaxed it. r²SCAN at 500 eV (PAW, Γ point, dipole correction) then relaxed it for up to 12 steps, towards 0.12 eV/Å. Atoms tagged 0 stayed where the potentials put them, and those tagged 2 moved as one body. The undoped stacks' and crystalline oxides' values were calculated beforehand in the DFT code, with the same PAW files. A threshold shift is the vacuum step of a blank, which is the same stack with a layer of HfO₂, less this stack's.", "check_against_measurements": "This method missed its check: for six elements, differences between mean shifts were 0.32 V off, where 0.25 was allowed and predicting no change gives 0.44. That supports a large change's direction, and not its size. The other quantities are unchecked. No measured shift was compared for Li. No measured shift was compared for Sn.", "limits": "There is no silicon channel, gate metal or fixed charge, and the layer was put at the interface by hand. The potentials have no explicit long-range electrostatics. PET-MAD's energies favour large dipoles more than r²SCAN's do, so it probably exaggerates differences between layers. The slab's free faces can set its gap. The melt's height is fixed by an assumed volume for each oxide, which the added thickness mostly repeats.", "note": "This is one small glass. Its step scatters from glass to glass by 0.6 to 1.2 V, depending on the layer, so only the mean of many is a prediction. A state's shares are as the DFT code divides it among the atoms, and another division would give other shares.", "zero_of_the_shifts": "The blank only adds HfO₂ to HfO₂, which should shift nothing, yet its vacuum step lies 0.26 ± 0.05 V from that of the stack with no layer, for an unknown cause. So the zero of these shifts is unsure by about that much, and those from the blank were mostly more negative than the measured ones.", "threshold_shift_of_all_cells_V": {"mean": -0.307, "standard_error": 0.076, "cells": 122, "mean_from_the_stack_with_no_layer": -0.059}, "r2SCAN": {"vacuum_step_hafnia_less_silica_eV": -1.453, "slab_gap_eV": 2.749, "highest_filled_state_shares": {"O": 0.92, "Si": 0.0, "Hf": 0.05, "Li": 0.02, "Sn": 0.01}, "lowest_empty_state_shares": {"O": 0.58, "Si": 0.02, "Hf": 0.08, "Li": 0.01, "Sn": 0.31}, "threshold_shift_V": 0.038, "largest_force_left_eV_per_angstrom": 0.394, "dopants": {"Li": {"effective_coordination_number": 2.48, "oxygen_bond_angstrom": 1.895, "share_of_its_oxygens_on_Si": 0.2, "share_of_its_oxygens_on_Hf": 0.8}, "Sn": {"effective_coordination_number": 5.5, "oxygen_bond_angstrom": 2.048, "share_of_its_oxygens_on_Si": 0.32, "share_of_its_oxygens_on_Hf": 0.68}}, "Si_O_Si_bridges": 42, "oxygens_on_one_Si": 13, "O_O_bonds": 0}, "structure_from_the_learned_potentials": {"cell_angstrom": [10.5, 10.5, 28.0], "elements": "O O O O O Si Si O Si Si Si O Si Si O O O Si O Si Si O O Si Si Si O O O O O Si O O O O O O O O Si O O O Si O O O O O O O O Si O O O Si Si O Si Si Si O Si O Si O O O O O Hf O O O Hf O Hf O O O O O O O Hf O O O Hf Hf O O O O Hf O O O O O O Hf Hf O Hf O Hf O O Hf O O Hf Hf O O Hf O Hf O Hf O Hf O Hf O O Hf O Hf O O Hf O O O O O O O Hf Hf O O O O Li O Sn O O Li Sn O Sn O O Sn O Sn O O Sn", "tags": "101011000000111100101101001100010011001110100001010111001011010010110110211222221212112212212221212111111112222111222112211211122212121221211211111111111111111111111", "positions_angstrom": [[9.336, 7.309, 10.305], [6.463, 9.793, 5.07], [10.332, 5.864, 15.547], [7.145, 3.904, 5.451], [6.286, 7.057, 13.186], [9.331, 0.758, 8.832], [5.062, 9.721, 5.908], [4.737, 3.018, 5.994], [2.286, 0.317, 5.988], [1.471, 7.931, 7.257], [6.609, 5.971, 8.343], [3.157, 4.156, 7.724], [3.57, 4.904, 11.26], [8.455, 5.953, 10.646], [1.074, 8.106, 8.905], [9.013, 4.323, 17.143], [5.326, 6.929, 7.969], [5.747, 4.28, 6.186], [4.449, 6.213, 11.595], [3.699, 2.698, 7.184], [10.473, 8.49, 10.102], [2.415, 5.567, 14.899], [3.79, 0.089, 5.352], [5.598, 2.282, 18.16], [8.681, 3.822, 6.019], [6.807, 9.943, 8.337], [9.806, 9.918, 9.617], [4.465, 3.588, 10.767], [4.597, 8.189, 5.798], [6.177, 4.528, 7.737], [0.676, 4.201, 8.363], [3.984, 2.217, 9.943], [8.748, 3.639, 7.639], [8.982, 10.395, 5.131], [6.905, 1.216, 15.364], [6.981, 6.029, 9.897], [1.889, 9.407, 6.7], [8.011, 6.479, 7.623], [9.79, 2.153, 9.553], [7.707, 0.776, 8.694], [2.137, 4.079, 8.987], [4.516, 2.015, 8.403], [2.619, 4.543, 12.553], [9.978, 0.842, 7.347], [9.97, 1.032, 5.731], [5.452, 10.163, 7.447], [8.366, 7.775, 5.308], [2.382, 2.616, 9.746], [2.732, 6.909, 7.005], [0.535, 8.776, 11.634], [0.962, 0.732, 5.124], [9.542, 8.305, 13.941], [1.507, 0.953, 13.241], [0.488, 8.246, 13.199], [9.45, 2.54, 5.372], [2.49, 1.681, 6.861], [8.162, 5.544, 12.153], [7.912, 9.303, 5.649], [5.554, 10.25, 11.116], [6.285, 9.538, 9.816], [9.066, 6.73, 6.363], [4.868, 7.501, 12.572], [4.341, 6.862, 6.659], [4.889, 5.607, 5.754], [1.488, 5.288, 13.529], [9.337, 5.275, 5.681], [9.731, 3.654, 8.91], [3.813, 4.253, 17.189], [0.046, 7.358, 6.693], [2.53, 5.235, 10.046], [9.268, 4.694, 10.017], [7.828, 9.237, 7.283], [9.807, 9.28, 21.39], [9.467, 5.836, 19.186], [9.981, 2.364, 15.661], [0.42, 0.53, 21.11], [7.139, 7.529, 22.481], [5.988, 2.28, 22.92], [4.548, 2.278, 21.4], [3.179, 9.271, 22.863], [3.657, 9.541, 15.995], [0.735, 5.78, 22.926], [1.805, 9.35, 18.936], [5.988, 5.783, 22.92], [5.372, 5.292, 15.359], [9.551, 2.304, 19.124], [7.14, 4.03, 22.486], [3.178, 5.774, 22.874], [3.808, 7.622, 13.74], [0.421, 4.028, 21.113], [9.805, 2.28, 21.393], [5.481, 5.692, 17.454], [3.142, 0.528, 20.915], [5.668, 4.028, 21.104], [3.179, 2.27, 22.879], [7.727, 3.317, 13.768], [9.806, 5.78, 21.389], [1.945, 2.1, 18.841], [0.736, 2.277, 22.93], [6.914, 5.687, 19.078], [9.605, 9.212, 19.3], [9.382, 7.815, 17.142], [4.377, 0.842, 10.698], [3.108, 0.402, 18.685], [0.165, 5.817, 17.49], [7.936, 5.667, 14.868], [7.978, 7.476, 18.74], [5.669, 7.526, 21.095], [4.551, 5.776, 21.4], [3.145, 7.516, 20.914], [8.427, 2.284, 22.858], [8.265, 7.563, 15.329], [4.562, 0.728, 14.188], [4.268, 5.805, 19.249], [1.888, 7.525, 22.499], [1.886, 4.025, 22.506], [8.396, 4.03, 20.901], [1.733, 5.936, 18.923], [2.701, 4.098, 18.805], [8.395, 0.534, 20.901], [7.136, 0.53, 22.483], [4.403, 2.423, 19.262], [3.017, 7.558, 18.785], [8.427, 9.28, 22.851], [0.307, 2.129, 17.463], [9.436, 0.296, 17.239], [8.227, 0.28, 18.875], [3.143, 4.018, 20.922], [0.737, 9.278, 22.927], [4.552, 9.276, 21.392], [0.365, 4.137, 13.608], [1.888, 0.526, 22.501], [1.503, 7.665, 17.021], [0.424, 7.53, 21.105], [8.021, 4.006, 18.797], [5.988, 9.28, 22.913], [8.428, 5.784, 22.853], [4.019, 7.113, 17.044], [8.398, 7.528, 20.898], [7.052, 9.272, 18.666], [4.908, 1.018, 17.349], [5.666, 0.53, 21.098], [9.36, 4.154, 14.99], [2.504, 0.612, 14.74], [1.08, 4.012, 17.481], [6.225, 3.68, 17.583], [4.914, 8.946, 11.832], [1.537, 8.904, 14.339], [1.019, 2.558, 12.691], [2.707, 2.515, 15.303], [2.873, 7.699, 15.425], [6.925, 8.995, 15.296], [1.517, 0.428, 16.872], [8.759, 0.926, 15.509], [3.831, 4.072, 15.143], [4.244, 9.27, 19.269], [6.65, 5.109, 13.475], [5.119, 3.582, 13.47], [6.991, 6.983, 17.012], [5.526, 10.263, 15.728], [0.994, 6.696, 12.982], [0.318, 9.294, 17.573], [6.999, 1.912, 18.906], [6.565, 0.627, 12.061], [6.245, 1.872, 13.585]]}, "structure_after_r2SCAN": {"cell_angstrom": [10.5, 10.5, 28.0], "elements": "O O O O O Si Si O Si Si Si O Si Si O O O Si O Si Si O O Si Si Si O O O O O Si O O O O O O O O Si O O O Si O O O O O O O O Si O O O Si Si O Si Si Si O Si O Si O O O O O Hf O O O Hf O Hf O O O O O O O Hf O O O Hf Hf O O O O Hf O O O O O O Hf Hf O Hf O Hf O O Hf O O Hf Hf O O Hf O Hf O Hf O Hf O Hf O O Hf O Hf O O Hf O O O O O O O Hf Hf O O O O Li O Sn O O Li Sn O Sn O O Sn O Sn O O Sn", "tags": "101011000000111100101101001100010011001110100001010111001011010010110110211222221212112212212221212111111112222111222112211211122212121221211211111111111111111111111", "positions_angstrom": [[9.331, 7.307, 10.222], [6.463, 9.793, 5.07], [10.522, 5.406, 14.893], [7.145, 3.904, 5.451], [6.405, 7.05, 13.307], [9.315, 0.759, 8.822], [5.062, 9.721, 5.908], [4.737, 3.018, 5.994], [2.286, 0.317, 5.988], [1.471, 7.931, 7.257], [6.609, 5.971, 8.343], [3.157, 4.156, 7.724], [3.649, 4.718, 11.346], [8.47, 5.963, 10.589], [1.096, 8.099, 8.877], [9.183, 3.976, 16.63], [5.326, 6.929, 7.969], [5.747, 4.28, 6.186], [4.788, 5.873, 11.689], [3.699, 2.698, 7.184], [10.467, 8.481, 10.016], [2.389, 5.486, 14.813], [3.79, 0.089, 5.352], [5.652, 2.122, 17.676], [8.681, 3.822, 6.019], [6.807, 9.943, 8.337], [9.791, 9.908, 9.571], [4.48, 3.406, 10.76], [4.597, 8.189, 5.798], [6.177, 4.528, 7.737], [0.676, 4.201, 8.363], [3.958, 2.085, 9.926], [8.748, 3.639, 7.639], [8.982, 10.395, 5.131], [6.869, 1.176, 15.099], [6.982, 6.028, 9.889], [1.889, 9.407, 6.7], [8.011, 6.479, 7.623], [9.794, 2.147, 9.555], [7.685, 0.782, 8.719], [2.15, 4.052, 9.004], [4.516, 2.015, 8.403], [2.752, 4.432, 12.688], [9.978, 0.842, 7.347], [9.97, 1.032, 5.731], [5.452, 10.163, 7.447], [8.366, 7.775, 5.308], [2.36, 2.549, 9.729], [2.732, 6.909, 7.005], [0.578, 8.726, 11.505], [0.962, 0.732, 5.124], [9.529, 8.117, 13.69], [1.73, 0.842, 12.67], [0.492, 8.083, 12.998], [9.45, 2.54, 5.372], [2.49, 1.681, 6.861], [8.154, 5.605, 12.11], [7.912, 9.303, 5.649], [5.577, 10.078, 10.991], [6.332, 9.358, 9.733], [9.066, 6.73, 6.363], [5.024, 7.349, 12.5], [4.341, 6.862, 6.659], [4.889, 5.607, 5.754], [1.198, 5.183, 13.61], [9.337, 5.275, 5.681], [9.732, 3.646, 8.902], [3.912, 3.971, 16.7], [0.046, 7.358, 6.693], [2.606, 5.129, 10.143], [9.258, 4.678, 10.008], [7.828, 9.237, 7.283], [9.866, 9.01, 20.878], [9.54, 5.542, 18.649], [9.996, 1.982, 15.103], [0.479, 0.26, 20.599], [7.198, 7.26, 21.97], [6.046, 2.01, 22.409], [4.607, 2.008, 20.889], [3.238, 9.002, 22.351], [3.675, 9.382, 15.774], [0.794, 5.51, 22.415], [1.792, 9.067, 18.418], [6.047, 5.513, 22.409], [5.271, 5.173, 14.889], [9.618, 2.036, 18.617], [7.198, 3.761, 21.975], [3.237, 5.505, 22.363], [3.765, 7.508, 13.44], [0.48, 3.758, 20.602], [9.863, 2.01, 20.881], [5.501, 5.462, 16.995], [3.201, 0.258, 20.404], [5.727, 3.758, 20.593], [3.238, 2.001, 22.368], [7.752, 3.103, 13.225], [9.865, 5.51, 20.878], [2.014, 1.804, 18.311], [0.794, 2.007, 22.418], [7.003, 5.445, 18.529], [9.618, 8.924, 18.772], [9.365, 7.458, 16.583], [4.388, 0.666, 10.596], [3.108, 0.073, 18.114], [0.258, 5.513, 16.975], [7.943, 5.307, 14.711], [8.017, 7.248, 18.217], [5.728, 7.256, 20.583], [4.609, 5.506, 20.888], [3.204, 7.246, 20.403], [8.485, 2.014, 22.347], [8.024, 7.357, 14.81], [4.596, 0.466, 13.804], [4.317, 5.523, 18.766], [1.946, 7.255, 21.988], [1.945, 3.755, 21.994], [8.454, 3.76, 20.39], [1.763, 5.626, 18.419], [2.783, 3.787, 18.302], [8.454, 0.264, 20.39], [7.195, 0.261, 21.972], [4.482, 2.31, 18.783], [2.994, 7.292, 18.348], [8.485, 9.011, 22.339], [0.348, 1.877, 16.936], [9.42, 0.025, 16.748], [8.229, 0.046, 18.379], [3.202, 3.748, 20.41], [0.795, 9.008, 22.416], [4.611, 9.006, 20.881], [0.351, 3.875, 13.082], [1.947, 0.256, 21.99], [1.442, 7.384, 16.59], [0.482, 7.261, 20.594], [8.123, 3.76, 18.277], [6.047, 9.01, 22.402], [8.486, 5.514, 22.342], [4.029, 6.895, 16.659], [8.456, 7.258, 20.387], [7.072, 9.036, 18.219], [4.924, 0.832, 16.954], [5.725, 0.26, 20.587], [9.33, 3.73, 14.448], [2.515, 0.425, 14.262], [1.185, 3.722, 16.962], [6.338, 3.473, 17.054], [5.023, 8.732, 11.681], [1.515, 8.798, 14.11], [1.021, 2.36, 12.054], [2.689, 2.276, 14.955], [2.891, 7.55, 15.131], [7.106, 9.095, 15.016], [1.483, 0.152, 16.391], [8.68, 0.506, 15.049], [3.707, 3.915, 14.649], [4.254, 8.995, 18.774], [6.616, 4.925, 13.279], [5.169, 3.336, 13.229], [6.871, 6.9, 16.538], [5.526, 10.13, 15.412], [1.022, 6.553, 12.763], [0.274, 9.016, 17.036], [7.044, 1.705, 18.422], [6.671, 0.428, 11.838], [6.27, 1.686, 13.287]]}, "run_times": ["melt and quench of 2 cells with the learned potential PET-MAD, 64 runs (165 atoms): 2,043 to 7,352 s each on 4 vCPUs (AMD EPYC, Intel Xeon).", "r²SCAN relaxation, 126 runs (165 atoms): 115 to 735 s each on 16 vCPUs (AMD EPYC, Intel Xeon).", "HSE06 single point, 3 runs (165 atoms): 440 to 572 s each on 16 vCPUs (AMD EPYC)."]}